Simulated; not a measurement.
{"formula": "LaAu3F12", "space_group": "R-3c", "property": "Bader charges", "method": {"name": "r²SCAN, with Bader's analysis of the density", "program": "our DFT code", "known_error": "In our tests on over 100 crystals, our DFT code's and VASP's mean charges of an element differed by 0.01 e in the median, and by about 0.3 e at most, in perchlorates, where our DFT code's match a calculation with all the electrons."}, "notes": ["Sites are numbered by element in the order of the structure's list, and are given only where an element's atoms differ by 0.05 e or more.", "A Bader charge is not an oxidation state: in a salt it's usually smaller, and in an alloy it also counts how the atoms share the space.", "Our own script averages the atoms' charges, and gives any maximum of the density on a bond between two like atoms of a non-metal or metalloid to those atoms.", "The values leave out spin–orbit coupling.", "The remaining notes are on the crystal's structure and ground state.", "In our tests on compounds of Rh, Ir, Pd, Pt or Au with oxygen or a halogen, the gap in r²SCAN was typically 30 to 50% narrower than HSE06's, which may itself be too wide.", "With spin–orbit coupling a gap in r²SCAN is usually too narrow, so it needn't be nearer the real one than the gap without."], "caution": "The crystal's structure or ground state is in some doubt; see the notes after the results.", "values": {"mean_charges_e": {"La": 2.47, "Au": 1.58, "F": -0.6}, "charges_of_unlike_sites_e": {"F1": -0.63, "F2": -0.55, "F3": -0.61}, "mean_basin_volumes_Å3": {"La": 17.1, "Au": 19.5, "F": 14.9}}, "structure": {"cell": {"a": 10.627, "c": 16.326}, "sites": [["La", "6a", 0, 0, 0.25], ["Au", "18e", 0.412, 0, 0.25], ["F", "18e", 0.2284, 0, 0.25], ["F", "18e", 0.5913, 0, 0.25], ["F", "36f", 0.0143, 0.1628, 0.8612]], "relaxed_in": "r²SCAN", "starting_structure": "a measured one from the Crystallography Open Database"}, "ground_state": {"method": "r²SCAN", "program": "our DFT code", "energy_above_hull_meV_per_atom": 0, "magnetic_order": "none"}, "notes_on_the_results": {"notes": ["The basins leave out 4% of the cell, where the density is under 0.001 electrons per bohr³.", "The remaining notes are on the crystal's structure and ground state.", "The ground state's band edges weren't searched for again with spin–orbit coupling, so its gap with that may be too wide."]}, "run_times": {"this_property": ["Our DFT code, r²SCAN single point with Bader charges (32 atoms, 80 k-points): 13 s on 16 vCPUs (AMD EPYC)."]}}